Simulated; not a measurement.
{"formula": "Ag(BF4)3", "space_group": "R3c", "property": "band gap and magnetic moments under pressure", "method": {"name": "r²SCAN, from cells of slightly less and more volume with the shape and atoms relaxed, at 0 K", "program": "dft", "known_error": "In our tests of r²SCAN on nine mostly stiff crystals without moments, the gap's dE/d ln V was on average 1.0 eV from the measured one and its dE/dP 7 meV per GPa, though a soft crystal's error per GPa can be many times that, and those tests say nothing of a magnet's slopes."}, "notes": ["The remaining notes are on the crystal's structure and ground state.", "r²SCAN can choose the wrong magnetic order, or give one to a crystal that really has none."], "caution": "Some of these results are doubtful; see the notes after them.", "values": {"gap_slope_with_pressure_meV_per_GPa": 82.0, "gap_slope_with_log_volume_eV": -1.05, "least_direct_gap_slope_with_log_volume_eV": -1.04, "log_moment_slope_with_log_volume": 0.02, "hydrostatic_bulk_modulus_GPa": 12.8}, "structure": {"cell": {"a": 7.968, "c": 23.137}, "sites": [["Ag", "6a", 0, 0, 0], ["B", "18b", 0.006, 0.2843, 0.1119], ["F", "18b", 0.0612, 0.2268, 0.4415], ["F", "18b", 0.0677, 0.5181, 0.4451], ["F", "18b", 0.0707, 0.2364, 0.0586], ["F", "18b", 0.0846, 0.2443, 0.1577]], "relaxed_in": "r²SCAN", "starting_structure": "a calculated one from the Alexandria database"}, "ground_state": {"method": "r²SCAN", "program": "dft", "energy_above_hull_meV_per_atom": 55, "band_gap_eV": 0.61, "magnetic_order": "ferromagnetic"}, "notes_on_the_results": {"notes": ["With 2% less and more volume (steps of 0.02 in ln V), and the shape and atoms relaxed, in the same magnetic order, the pressure changes by +0.29 and −0.22 GPa, which is a bulk modulus of 12.8 GPa. Each 1% of volume changes a by 0.49% and c by 0.03%.", "The r²SCAN gap changes by +21 meV when squeezed and by −21 meV when stretched, so dE/d ln V is −1.05 eV and dE/dP is 82.0 meV per GPa.", "The gap stays direct, so the least direct gap has nearly the same slope.", "The integral of the spin density's size, which is 0.13 μB per atom, changes by −0.04% when squeezed and by +0.03% when stretched, so d ln m/d ln V is 0.02. The net moment doesn't change.", "Its elastic constants didn't settle whether the structure is mechanically stable, and these results are for it with its symmetry kept.", "The remaining notes are on the crystal's structure and ground state.", "Without a U, the gap in r²SCAN of a compound with moments on an open d shell can be several times too narrow."]}, "run_times": {"this_property": ["r²SCAN relaxation in a fixed cell, 7 runs (32 atoms, 108 k-points, spin-polarised): from 21 s (1 step) to 71 s (6 steps) on 16 vCPUs (AMD EPYC), summing to 5.2 min.", "r²SCAN single point with band energies, 3 runs (32 atoms, 108 k-points, bands at 13 k-points, spin-polarised): 26 to 29 s each on 16 vCPUs (AMD EPYC), summing to 81 s.", "Together these used 1.8 vCPU-hours."]}}